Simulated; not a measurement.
{"formula": "Pt2CuB", "space_group": "Cmcm", "property": "optical response and colour of a metal", "method": {"name": "r²SCAN", "program": "dft", "known_error": "In our tests on 21 metals, its reflectance near 633 nm missed the measured one by 4 percentage points in the median, but by 19 to 28 in copper, TiN and AuAl₂, and in an earlier test by 38 in VN."}, "notes": ["The spectrum is that of independent particles, without local fields or spin–orbit coupling. The free electrons' damping isn't calculated, but taken as 0.1 eV. The transitions between bands are smeared by 0.1 eV, and their lifetimes, which would smooth peaks and dips, are left out.", "A reflectance is a flat surface's at normal incidence, and the colour is that of its mirror reflection in daylight. They and ε are means over polarisations. The film is free-standing and has that mean ε, and the sunlight is AM1.5G. The sphere is far smaller than the wavelength, and a value for a range is a mean over photon energy. The dip is the lowest clear local minimum from 390 to 750 nm, and its place is only rough.", "r²SCAN puts the filled d bands of Cu too high, so any transitions from them begin too low, in a true metal by some tenths of an eV.", "The lowest plasmon is taken as the first energy at which ε₁ rises through zero with an ε₂ under 2, or under 5 if that zero is sharp. The strongest peak of energy loss can lie far higher. Over 8 eV ε₁ often grazes zero, so the plasmon can be many eV wide, and another zero could have counted. Its energy hasn't been tested against measurement."], "structure": {"cell": {"a": 3.383, "b": 10.645, "c": 5.512}, "sites": [["Pt", "8f", 0, 0.1419, -0.0014], ["Cu", "4c", 0, 0.5042, 0.25], ["B", "4c", 0, 0.2987, 0.25]], "relaxed_in": "r²SCAN", "starting_structure": "a calculated one from the Open Quantum Materials Database"}, "values": {"unscreened_plasma_energy_of_free_electrons_eV": 4.99, "least_unscreened_plasma_energy_over_polarisations_eV": 4.24, "polarisation_of_plasmon_and_onset": "along a", "lowest_plasmon_eV": 18.87, "interband_onset_eV": null, "reflectance_percent": {"450 nm": 54, "550 nm": 57, "633 nm": 55, "650 nm": 54}, "permittivity_at_633_nm": {"ε1": 6.9, "ε2": 26}, "dip_in_reflectance": {"wavelength_nm": 720, "reflectance_percent": 51}, "interband_ε2": {"0.5 eV": 53, "0.75 eV": 40, "1 eV": 35, "1.25 eV": 26, "1.5 eV": 18, "2 eV": 27, "3 eV": 14, "5 eV": 7.2}, "colour_CIELAB": {"L*": 80, "a*": -2, "b*": 2, "C*": 3}, "sunlight_absorbed_by_an_opaque_piece_percent": 41, "daylight_through_a_10_nm_film_percent": 19, "width_of_hyperbolic_range_eV": 0.0, "absorption_of_a_small_sphere_in_water_um2_per_um3": {"400 to 700 nm": 14, "700 to 1350 nm": 5.5}, "mean_interband_ε2_from_800_to_2500_nm": 33}, "ground_state": {"method": "r²SCAN", "program": "dft", "energy_above_hull_meV_per_atom": 0, "magnetic_order": "none"}, "notes_on_the_results": {"notes": ["The free electrons' plasma energy is 4.99 eV (5.5 along a, 5.1 along b and 4.2 along c). The plasmon is given for light polarised along a, where the crystal conducts best. That polarisation's ε₁ first rises through zero at 1.83 eV, but with an ε₂ of 16 that is too damped to count as a plasmon. The lowest zero that is sharp, or has little loss, is the plasmon at 18.87 eV.", "Up to 8 eV, the mean ε₂ of the transitions between bands has a local peak of 26 at 2.1 eV. For light polarised along a, the ε₂ of the transitions between bands is already over 1 at 0.3 eV, the lowest energy that is looked at, so no onset is given. A clear window, in which it stays under 1 just above the plasmon, is looked for only where the plasmon lies under 5 eV.", "At 633 nm, depending on the polarisation, it reflects 50% along a, 57% along b and 58% along c, a contrast of 8 points.", "The absorption of a small sphere of it in water has no strong, clear peak between 0.5 and 5 eV, but rises to 63 μm² per μm³ by 5 eV. The sphere's plasmon needs ε₁ near −3.5 and a small ε₂.", "From 2.82 eV to 4.15 eV, ε₁ is negative for one polarisation and positive for another, and that is the widest of several such stretches. But to count as hyperbolic it has to be larger in size than ε₂ in both, and no such range is 0.05 eV wide. Within that stretch it comes nearest at 3.40 eV, where ε is −3.3 + 13i along a, −3.8 + 11i along b and 2.2 + 13i along c."]}, "run_times": {"this_property": ["r²SCAN single point with independent-particle optics (8 atoms, 600 k-points, 53 empty bands): 32 min on 4 vCPUs (AMD EPYC)."]}}